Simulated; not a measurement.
{"formula": "Yb3GaC", "space_group": "Pm-3m", "property": "orbital make-up of the electronic states", "method": {"name": "r²SCAN, with Löwdin's projections of the states", "program": "our DFT code", "known_error": "In our tests on 61 crystals, our DFT code and VASP agreed within 0.05 eV on a centre and 1 point on a share nine times in ten, but another choice of orbitals often changes a share by 10 to 60% of itself, and typically moves a centre by 0.1 eV, or by 0.3 for an early metal's d and 0.7 for a metal's p."}, "notes": ["Our DFT code projects the states on free atoms' orbitals, made orthogonal by Löwdin's method, and our own script averages over energy, so counts and shares are approximate.", "A shell's centre is the mean energy of the middle 80% of its filled states, over all its element's atoms, and its marks are the means around their 10% and 90% points. Its count includes its share of the bonds, so a formally empty shell has one too.", "Energies are from the Fermi level, and states are counted down to −12 eV, or −17 for Yb 5d, Ga 4s, Ga 4p and C 2p. A shell may have gaps between its marks, so its centre is a mean and needn't be a level. Weight in a distant band can pull a mark far out, and the centre too.", "Densities of states are of both spins, and are converged to about 5%, except beside narrow peaks and in dips. Those at the Fermi level are averaged over about 0.1 eV, so beside a steep edge they take in its tail.", "The rest of the states lies in shells that aren't named, such as most elements' outer s, or in no orbital, as between the atoms. Most metals' empty p shells aren't projected on, so their neighbours' counts and shares take in part of that weight.", "The d shell of Yb is wide enough to take in part of the neighbours' states, so its weight in the filled states and at the Fermi level can be too high.", "These states are calculated without spin–orbit coupling, which would split Yb 4f.", "The remaining notes are on the crystal's structure and ground state.", "r²SCAN binds trivalent Yb too weakly, by about 0.6 eV for each Yb atom beyond its usual error, and divalent YbCl₂ by 0.4, in our tests against measurement. It also puts Yb's filled 4f levels too high, which narrows the gap of a compound of divalent Yb or closes it."], "caution": "The crystal's structure or ground state is in some doubt; see the notes after the results.", "values": {"filled_shells": {"Yb 5d": {"electrons_per_atom": 1.7, "centre_eV": null, "lower_mark_eV": null, "upper_mark_eV": -0.3}, "Yb 4f": {"electrons_per_atom": 13.5, "centre_eV": -0.7, "lower_mark_eV": -1.1, "upper_mark_eV": -0.3}, "Ga 4s": {"electrons_per_atom": 1.0, "centre_eV": -5.68, "lower_mark_eV": -6.2, "upper_mark_eV": -3.9}, "Ga 4p": {"electrons_per_atom": 2.2, "centre_eV": -1.0, "lower_mark_eV": -2.7, "upper_mark_eV": -0.2}, "C 2p": {"electrons_per_atom": 3.2, "centre_eV": -1.85, "lower_mark_eV": -3.1, "upper_mark_eV": -0.4}}, "states_at_the_fermi_level_per_eV_per_atom": 2.21, "mean_states_per_eV_per_atom_in_ranges_from_the_fermi_level": {"−1.5 to 0 eV": 6.03, "−0.3 to 0 eV": 3.56, "0 to 0.3 eV": 1.46, "0 to 1.5 eV": 0.46}, "shares_at_the_fermi_level_percent": {"Yb 4f": 65, "Yb 5d": 16, "Ga 4p": 10, "C 2p": 7, "the rest": 2}, "states_at_the_fermi_level_per_eV_per_atom_of_its_element": {"Yb 5d": 0.57, "Yb 4f": 2.41, "Ga 4s": 0.015, "Ga 4p": 1.14, "C 2p": 0.75}}, "structure": {"cell": {"a": 4.813}, "sites": [["Yb", "3c", 0, 0.5, 0.5], ["Ga", "1a", 0, 0, 0], ["C", "1b", 0.5, 0.5, 0.5]], "relaxed_in": "r²SCAN", "starting_structure": "a calculated one from the Materials Project"}, "ground_state": {"method": "r²SCAN", "program": "our DFT code", "energy_above_hull_meV_per_atom": 112, "magnetic_order": "ferromagnetic", "kind_of_order_is_decided_in_this_method": false}, "notes_on_the_results": {"notes": ["Part of Yb 5d lies far down, among the s bands, which pull its lower mark down to −7.8 eV, and can pull its centre too, which comes out at −2.40 eV, so neither is given as a value.", "Within 1.5 eV of the Fermi level the density of states, per eV and atom and averaged over about 0.1 eV, is highest (13.52) at −0.75 eV. It stays above half of that from −1.03 to −0.38 eV. Within 1.5 eV of the Fermi level it is lowest (0.071) at +0.85 eV.", "The remaining notes are on the crystal's structure and ground state.", "The magnetic order is undecided, since the lowest states are too close to rank with confidence. DFT often gives a metal weak moments that the real one lacks, so this one's may not be real.", "Spin–orbit coupling takes the ground state's density of states at the Fermi level from 2.21 to 3.07 per eV per atom. So large a change may come from a sharp peak, and is then unreliable."]}, "run_times": {"this_property": ["Our DFT code, r²SCAN single point with density of states (5 atoms, 8×8×8 k-mesh, 14×14×14 k-mesh for the density of states, spin-polarised): 53 s on 4 vCPUs (AMD EPYC)."]}}